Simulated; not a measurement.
{"formula": "Pd2In3", "space_group": "P-3m1", "property": "relaxed structure and ground state", "method": {"name": "LDA", "program": "dft", "in_general": "The crystal is relaxed with density functional theory in a plane-wave PAW code, using LDA, the local density approximation, with spin. DFT starts from a learned potential's guess (PET-MAD or PET-OMat) where that lies near the starting structure, and from the starting structure too where the guess goes far. A few collinear magnetic orders are tried wherever a moment survives, and the relaxation keeps the starting symmetry unless such an order lowers it. All this is at 0 K, for perfectly ordered crystals, without zero-point energy, spin–orbit coupling, a Hubbard U or long-range dispersion forces.", "caveats": ["Its PAW files were made for PBE, and in tests two programs' LDA formation energies typically differed by 0.01 eV per atom, and by 0.02 in oxides."]}, "values": {"volume_Å3_per_atom": 18.99, "density_g_per_cm3": 9.74, "formation_energy_eV_per_atom": -0.521, "band_gap_eV": 0.0, "magnetic_order": "none"}, "structure": {"cell": {"a": 4.486, "c": 5.448}, "sites": [["Pd", "2d", "1/3", "2/3", 0.1483], ["In", "1a", 0, 0, 0], ["In", "2d", "1/3", "2/3", 0.6438]], "relaxed_in": "LDA", "starting_structure": "a calculated one from the Materials Project", "before_relaxation": {"space_group": "P-3m1", "cell": {"a": 4.561, "c": 5.564}, "sites": [["Pd", "2d", "1/3", "2/3", 0.15], ["In", "1a", 0, 0, 0], ["In", "2d", "1/3", "2/3", 0.6449]]}}, "notes_on_the_results": {"notes": ["Relaxed Pd₂In₃: space group P-3m1, 5 atoms in the primitive cell, 18.99 Å³ per atom, 9.74 g/cm³", "Neighbours: Pd has 8 In at 2.70 to 2.83 Å and 3 Pd at 3.05 Å. In1 has 6 Pd at 2.71 Å and 6 In at 3.24 Å. In2 has 5 Pd (1 at 2.70, 1 at 2.75 and 3 at 2.83 Å) and 6 In (3 at 3.03 and 3 at 3.24 Å).", "Formation energy: −0.521 eV per atom, from fcc Pd (space group Fm-3m) and tetragonal In (space group I4/mmm).", "Magnetism: no moments. No lower state came from starting with parallel spins.", "Band gap (LDA): none, so it is a metal. The density of states at the Fermi level, averaged over about 0.1 eV, is 0.27 per eV per atom."]}, "run_times": {"this_calculation": ["LDA single point, 5 runs (5 atoms): from 3 s (448 k-points, light settings) to 5 s (448 k-points, spin-polarised, light settings) on 4 vCPUs (AMD EPYC), summing to 22 s.", "LDA relaxation, 2 runs (5 atoms, 5 steps): 6 s (525 k-points) and 10 s (972 k-points) on 4 vCPUs (AMD EPYC).", "LDA single point with band energies (5 atoms, 525 k-points, bands at 231 k-points): 10 s on 4 vCPUs (AMD EPYC).", "Together these used 3.2 vCPU-minutes."]}}